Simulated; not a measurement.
{"material": "amorphous SiO₂/largely crystalline HfO₂ with an oxide layer of 50% La and 50% Na", "family": "dipole layers between amorphous silica and largely crystalline hafnia", "design": {"dopant": "Na", "codopant": "La", "share": 50}, "added_cations_1e14_per_cm2": {"La": 3.63, "Na": 3.63}, "method": "Learned potentials made this structure. NEP89 quenched the two films, and PET-MAD relaxed them, and then, with every mass set to 25 u, melted the middle of the stack at 5000 K, held it at 3200 K for 4.5 ps, cooled it to 1400 K in 9 ps and then to 100 K, and relaxed it. r²SCAN at 500 eV (PAW, Γ point, dipole correction) then relaxed it for up to 12 steps, towards 0.12 eV/Å. Atoms tagged 0 stayed where the potentials put them, and those tagged 2 moved as one body. The undoped stacks' and crystalline oxides' values were calculated beforehand in the DFT code, with the same PAW files. A threshold shift is the vacuum step of a blank, which is the same stack with a layer of HfO₂, less this stack's.", "check_against_measurements": "This method missed its check: for six elements, differences between mean shifts were 0.32 V off, where 0.25 was allowed and predicting no change gives 0.44. That supports a large change's direction, and not its size. The other quantities are unchecked. No measured shift was compared for Na.", "limits": "There is no silicon channel, gate metal or fixed charge, and the layer was put at the interface by hand. The potentials have no explicit long-range electrostatics. PET-MAD's energies favour large dipoles more than r²SCAN's do, so it probably exaggerates differences between layers. The slab's free faces can set its gap. The melt's height is fixed by an assumed volume for each oxide, which the added thickness mostly repeats.", "note": "This is one small glass. Its step scatters from glass to glass by 0.6 to 1.2 V, depending on the layer, so only the mean of many is a prediction. A state's shares are as the DFT code divides it among the atoms, and another division would give other shares.", "zero_of_the_shifts": "The blank only adds HfO₂ to HfO₂, which should shift nothing, yet its vacuum step lies 0.26 ± 0.05 V from that of the stack with no layer, for an unknown cause. So the zero of these shifts is unsure by about that much, and those from the blank were mostly more negative than the measured ones.", "threshold_shift_of_all_cells_V": {"mean": -1.167, "standard_error": 0.083, "cells": 125, "mean_from_the_stack_with_no_layer": -0.897}, "r2SCAN": {"vacuum_step_hafnia_less_silica_eV": -0.507, "slab_gap_eV": 4.161, "highest_filled_state_shares": {"Si": 0.0, "O": 0.94, "Hf": 0.02, "La": 0.02, "Na": 0.01}, "lowest_empty_state_shares": {"Si": 0.05, "O": 0.45, "Hf": 0.32, "La": 0.15, "Na": 0.03}, "threshold_shift_V": -0.886, "largest_force_left_eV_per_angstrom": 0.526, "dopants": {"La": {"effective_coordination_number": 3.67, "oxygen_bond_angstrom": 2.313, "share_of_its_oxygens_on_Si": 0.31, "share_of_its_oxygens_on_Hf": 0.69}, "Na": {"effective_coordination_number": 4.47, "oxygen_bond_angstrom": 2.391, "share_of_its_oxygens_on_Si": 0.57, "share_of_its_oxygens_on_Hf": 0.5}}, "Si_O_Si_bridges": 44, "oxygens_on_one_Si": 8, "O_O_bonds": 0}, "structure_from_the_learned_potentials": {"cell_angstrom": [10.5, 10.5, 29.0], "elements": "Si O O O O O O O O O Si Si O Si O O O O O Si O O Si Si Si O O Si O O O O O Si Si Si Si O O O Si O Si O O Si O Si O O O O O O O Si Si O O Si O Si Si O O Si O O O O O Si Hf Hf O Hf Hf O O O Hf O Hf O O O O O O O O O O O Hf Hf O O O O O O O O O O O Hf O O O Hf O Hf Hf O Hf O O Hf O Hf Hf O O Hf O O Hf O O Hf Hf O Hf O O O Hf O Hf O O Hf O La O La La La O O O O O O Na Na Na Na", "tags": "0100100000001111101000011001101000111101010101101010101100100110000111101112121222122222222111221122211212211212121112121222111221112121111212211111111111111111", "positions_angstrom": [[1.001, 0.464, 6.33], [0.429, 9.007, 10.153], [0.733, 9.462, 5.703], [10.414, 1.648, 5.988], [2.742, 7.846, 10.569], [9.079, 9.995, 8.667], [3.467, 5.588, 7.542], [7.79, 6.24, 5.342], [2.524, 7.428, 5.717], [0.857, 7.606, 7.655], [3.625, 1.691, 6.794], [9.263, 5.832, 5.925], [7.709, 2.26, 10.191], [3.686, 9.057, 11.089], [2.892, 9.073, 14.762], [0.791, 2.493, 15.822], [6.967, 6.466, 11.826], [1.061, 4.887, 7.892], [2.436, 2.405, 11.597], [0.24, 6.236, 8.285], [2.949, 3.075, 7.28], [9.174, 3.035, 8.022], [0.988, 7.881, 6.052], [7.496, 4.849, 11.524], [2.258, 3.982, 11.279], [4.939, 6.402, 5.394], [7.831, 2.153, 5.964], [1.602, 0.996, 11.65], [0.419, 6.446, 9.864], [4.55, 7.909, 7.474], [5.088, 1.762, 10.333], [6.599, 3.22, 8.022], [0.977, 0.293, 7.936], [2.572, 4.368, 8.155], [2.388, 2.846, 16.227], [0.12, 10.332, 9.242], [1.249, 5.662, 12.778], [7.303, 8.889, 10.537], [10.41, 6.859, 5.332], [5.021, 8.404, 11.916], [3.802, 6.824, 6.509], [6.178, 3.819, 11.639], [9.294, 2.764, 6.398], [7.966, 4.758, 9.916], [5.089, 1.95, 6.126], [6.256, 7.687, 11.017], [2.754, 4.208, 9.759], [7.906, 3.385, 8.999], [0.732, 4.448, 11.727], [3.947, 0.714, 8.027], [6.651, 1.281, 12.494], [9.305, 6.053, 7.549], [0.605, 0.958, 10.333], [6.349, 5.993, 7.504], [0.832, 5.574, 14.272], [6.411, 2.222, 11.223], [7.565, 9.588, 8.998], [6.233, 4.165, 5.567], [0.91, 7.217, 12.226], [6.339, 5.727, 5.897], [6.504, 0.295, 8.772], [4.988, 0.579, 9.239], [1.128, 7.658, 10.659], [2.498, 0.951, 5.882], [7.126, 8.416, 7.979], [6.422, 2.822, 6.435], [9.533, 4.225, 5.672], [0.727, 0.9, 12.977], [5.566, 7.037, 9.735], [2.862, 5.165, 12.324], [4.465, 9.701, 9.871], [5.906, 7.376, 8.209], [1.772, 3.14, 19.455], [8.643, 2.836, 19.505], [8.787, 8.742, 14.444], [8.731, 7.028, 23.239], [3.53, 5.8, 18.255], [1.728, 8.282, 21.655], [7.652, 9.298, 17.502], [1.731, 0.308, 21.85], [3.48, 9.694, 22.138], [5.23, 8.282, 21.657], [6.614, 0.477, 17.115], [10.483, 5.878, 23.663], [3.48, 3.072, 23.61], [8.73, 5.556, 21.853], [10.48, 8.318, 23.612], [5.229, 3.032, 21.653], [6.976, 3.07, 23.609], [6.98, 8.321, 23.614], [3.482, 0.631, 23.663], [5.581, 7.824, 14.77], [6.414, 4.811, 15.249], [0.181, 9.578, 20.121], [3.48, 4.443, 22.138], [10.48, 9.693, 22.141], [1.073, 1.486, 18.466], [9.005, 3.345, 17.65], [10.481, 3.07, 23.608], [6.979, 0.631, 23.668], [1.731, 3.033, 21.654], [7.05, 4.058, 19.91], [3.482, 7.209, 19.697], [3.481, 5.881, 23.666], [3.411, 4.39, 19.997], [8.729, 8.283, 21.657], [5.232, 0.307, 21.849], [2.865, 0.339, 18.305], [2.231, 3.872, 17.565], [5.229, 5.557, 21.85], [8.086, 1.27, 16.001], [6.98, 9.693, 22.143], [3.486, 1.891, 19.506], [1.732, 7.028, 23.237], [5.131, 3.11, 19.48], [10.406, 3.805, 19.97], [9.069, 8.405, 16.458], [8.729, 0.306, 21.854], [3.388, 9.67, 20.021], [5.231, 1.778, 23.237], [6.338, 1.828, 18.552], [8.73, 1.779, 23.238], [5.23, 7.028, 23.239], [6.979, 5.882, 23.663], [10.363, 10.097, 16.264], [5.086, 8.485, 19.484], [4.985, 4.322, 17.93], [10.481, 0.631, 23.664], [1.731, 1.78, 23.237], [5.61, 10.42, 15.486], [2.131, 9.059, 17.755], [1.57, 8.06, 19.369], [6.979, 4.444, 22.138], [8.918, 0.886, 18.8], [10.481, 4.444, 22.138], [5.58, 6.982, 18.279], [6.892, 9.414, 20.044], [3.177, 3.656, 15.101], [8.834, 9.42, 19.416], [1.733, 5.558, 21.847], [4.284, 8.612, 16.009], [3.476, 8.322, 23.609], [8.729, 3.032, 21.655], [9.93, 1.486, 16.94], [2.699, 10.2, 11.745], [0.844, 9.485, 14.221], [1.533, 6.275, 18.504], [4.438, 5.454, 14.528], [6.754, 9.667, 13.748], [7.11, 5.28, 17.33], [3.621, 6.684, 16.403], [4.804, 9.779, 17.823], [9.832, 8.074, 18.35], [8.816, 6.487, 16.294], [3.127, 1.451, 16.648], [8.486, 4.476, 12.69], [7.166, 2.951, 14.165], [0.459, 5.386, 16.629], [8.257, 6.217, 14.124], [10.417, 3.224, 13.615]]}, "structure_after_r2SCAN": {"cell_angstrom": [10.5, 10.5, 29.0], "elements": "Si O O O O O O O O O Si Si O Si O O O O O Si O O Si Si Si O O Si O O O O O Si Si Si Si O O O Si O Si O O Si O Si O O O O O O O Si Si O O Si O Si Si O O Si O O O O O Si Hf Hf O Hf Hf O O O Hf O Hf O O O O O O O O O O O Hf Hf O O O O O O O O O O O Hf O O O Hf O Hf Hf O Hf O O Hf O Hf Hf O O Hf O O Hf O O Hf Hf O Hf O O O Hf O Hf O O Hf O La O La La La O O O O O O Na Na Na Na", "tags": "0100100000001111101000011001101000111101010101101010101100100110000111101112121222122222222111221122211212211212121112121222111221112121111212211111111111111111", "positions_angstrom": [[1.001, 0.464, 6.33], [0.425, 8.988, 10.139], [0.733, 9.462, 5.703], [10.414, 1.648, 5.988], [2.713, 7.841, 10.647], [9.079, 9.995, 8.667], [3.467, 5.588, 7.542], [7.79, 6.24, 5.342], [2.524, 7.428, 5.717], [0.857, 7.606, 7.655], [3.625, 1.691, 6.794], [9.263, 5.832, 5.925], [7.704, 2.272, 10.186], [3.67, 9.059, 11.128], [3.135, 9.039, 14.797], [0.417, 2.58, 15.6], [6.973, 6.486, 11.783], [1.061, 4.887, 7.892], [2.455, 2.379, 11.529], [0.24, 6.236, 8.285], [2.949, 3.075, 7.28], [9.174, 3.035, 8.022], [0.988, 7.881, 6.052], [7.44, 4.873, 11.472], [2.188, 3.934, 11.218], [4.939, 6.402, 5.394], [7.831, 2.153, 5.964], [1.597, 0.989, 11.65], [0.396, 6.448, 9.851], [4.55, 7.909, 7.474], [5.078, 1.757, 10.317], [6.599, 3.22, 8.022], [0.977, 0.293, 7.936], [2.572, 4.368, 8.155], [2.011, 2.906, 15.979], [0.121, 10.317, 9.248], [1.04, 5.549, 12.687], [7.294, 8.905, 10.53], [10.41, 6.859, 5.332], [5.017, 8.408, 11.925], [3.802, 6.824, 6.509], [6.11, 3.863, 11.545], [9.294, 2.764, 6.398], [7.946, 4.776, 9.874], [5.089, 1.95, 6.126], [6.24, 7.713, 11.014], [2.776, 4.206, 9.74], [7.906, 3.385, 8.999], [0.627, 4.341, 11.566], [3.947, 0.714, 8.027], [6.651, 1.357, 12.479], [9.305, 6.053, 7.549], [0.595, 0.939, 10.334], [6.349, 5.993, 7.504], [0.504, 5.36, 14.127], [6.387, 2.257, 11.194], [7.565, 9.588, 8.998], [6.233, 4.165, 5.567], [0.784, 7.111, 12.198], [6.339, 5.727, 5.897], [6.504, 0.295, 8.772], [4.981, 0.558, 9.246], [1.096, 7.642, 10.695], [2.498, 0.951, 5.882], [7.126, 8.416, 7.979], [6.422, 2.822, 6.435], [9.533, 4.225, 5.672], [0.736, 0.99, 12.976], [5.549, 7.053, 9.732], [2.693, 5.128, 12.286], [4.437, 9.689, 9.88], [5.906, 7.376, 8.209], [1.387, 3.303, 19.275], [8.181, 3.004, 19.316], [8.878, 8.874, 14.38], [8.357, 7.199, 23.027], [3.1, 5.919, 17.954], [1.353, 8.454, 21.443], [7.502, 9.348, 17.33], [1.356, 0.479, 21.638], [3.106, 9.866, 21.926], [4.855, 8.454, 21.445], [6.48, 0.607, 17.117], [10.109, 6.05, 23.451], [3.105, 3.243, 23.398], [8.356, 5.727, 21.641], [10.106, 8.489, 23.4], [4.854, 3.203, 21.441], [6.602, 3.242, 23.397], [6.605, 8.492, 23.402], [3.107, 0.803, 23.451], [5.872, 7.773, 14.792], [6.177, 4.684, 15.153], [-0.163, 9.787, 19.913], [3.106, 4.614, 21.926], [10.106, 9.864, 21.929], [0.743, 1.642, 18.331], [8.678, 3.524, 17.505], [10.106, 3.241, 23.396], [6.605, 0.802, 23.456], [1.356, 3.204, 21.442], [6.681, 4.324, 19.74], [3.154, 7.346, 19.361], [3.106, 6.052, 23.454], [3.023, 4.552, 19.777], [8.355, 8.454, 21.445], [4.858, 0.478, 21.637], [2.564, 0.476, 18.139], [1.912, 3.924, 17.315], [4.855, 5.728, 21.638], [7.817, 1.399, 15.862], [6.605, 9.864, 21.931], [3.196, 2.065, 19.224], [1.357, 7.199, 23.025], [4.786, 3.342, 19.285], [10.035, 3.965, 19.772], [8.978, 8.468, 16.332], [8.355, 0.478, 21.642], [3.004, 9.813, 19.826], [4.856, 1.949, 23.025], [6.12, 2.112, 18.432], [8.356, 1.95, 23.026], [4.855, 7.199, 23.027], [6.604, 6.053, 23.451], [10.082, 10.29, 16.384], [4.708, 8.709, 19.292], [4.682, 4.576, 17.767], [10.106, 0.802, 23.452], [1.357, 1.951, 23.025], [5.597, 10.376, 15.473], [1.742, 9.218, 17.575], [1.158, 8.174, 19.145], [6.604, 4.615, 21.926], [8.472, 1.012, 18.61], [10.107, 4.615, 21.926], [5.273, 7.496, 17.785], [6.533, 9.6, 19.81], [2.896, 3.609, 14.868], [8.513, 9.494, 19.25], [1.358, 5.729, 21.635], [4.578, 8.512, 16.02], [3.102, 8.493, 23.397], [8.355, 3.204, 21.443], [9.6, 1.654, 16.859], [2.705, 10.223, 11.758], [1.304, 10.09, 14.762], [1.144, 6.378, 18.215], [4.266, 5.37, 14.364], [6.871, 9.779, 13.752], [6.832, 5.508, 17.074], [3.443, 6.636, 16.113], [4.526, 10.099, 17.736], [9.598, 8.102, 18.308], [8.656, 6.562, 16.146], [2.584, 1.387, 16.297], [8.418, 4.452, 12.625], [7.13, 2.986, 14.136], [0.018, 5.253, 16.451], [8.63, 6.338, 13.894], [10.189, 3.124, 13.377]]}, "run_times": ["melt and quench of 2 cells with the learned potential PET-MAD, 64 runs (160 atoms): 2,275 to 6,032 s each on 4 vCPUs (AMD EPYC, Intel Xeon).", "r²SCAN relaxation, 125 runs (160 atoms): 146 to 963 s each on 16 vCPUs (AMD EPYC, Intel Xeon).", "HSE06 single point, 4 runs (160 atoms): 442 to 851 s each on 16 vCPUs (AMD EPYC, Intel Xeon)."]}